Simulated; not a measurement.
{"formula": "Sr3Pd3Ga2", "space_group": "Cmcm", "property": "electric field gradients and quadrupole couplings", "method": {"name": "r²SCAN", "program": "our DFT code", "known_error": "In our tests on 74 crystals, 83 quadrupole couplings of various elements lay typically 10% from the measured ones, and within 25% four times in five, though small ones can be far off."}, "notes": ["The gradients are for atoms at rest. Vzz is the tensor's principal value of largest size. A coupling is the size of eQVzz/h, for the isotope's tabulated quadrupole moment Q (Stone, IAEA, INDC(NDS)-0833, 2021). A site's number counts its element's sites in the structure's order."], "caution": "Some of these results are doubtful; see the notes after them.", "structure": {"cell": {"a": 4.456, "b": 11.471, "c": 15.093}, "sites": [["Sr", "4c", 0, 0.1298, 0.25], ["Sr", "8f", 0, 0.4169, 0.1079], ["Pd", "4c", 0, 0.8095, 0.25], ["Pd", "8f", 0, 0.1274, 0.0374], ["Ga", "8f", 0, 0.2879, 0.5911]], "relaxed_in": "r²SCAN", "starting_structure": "a calculated one from the Alexandria database"}, "values": {"sites": {"Sr1": {"Vzz_1e21_V_per_m2": -4.49, "asymmetry": 0.55, "isotope": "87Sr", "quadrupole_coupling_size_MHz": 33.1, "highest_NQR_line_MHz": 5.39}, "Sr2": {"Vzz_1e21_V_per_m2": 3.96, "asymmetry": 0.49, "isotope": "87Sr", "quadrupole_coupling_size_MHz": 29.2, "highest_NQR_line_MHz": 4.78}, "Pd1": {"Vzz_1e21_V_per_m2": -9.9, "asymmetry": 0.86, "isotope": "105Pd", "quadrupole_coupling_size_MHz": 158, "highest_NQR_line_MHz": 42.7}, "Pd2": {"Vzz_1e21_V_per_m2": 3.93, "asymmetry": 0.4, "isotope": "105Pd", "quadrupole_coupling_size_MHz": 62.7, "highest_NQR_line_MHz": 18.3}, "Ga": {"Vzz_1e21_V_per_m2": 2.75, "asymmetry": 0.83, "Vzz_axis": "towards a neighbouring Pd", "isotope": "69Ga", "quadrupole_coupling_size_MHz": 11.4, "highest_NQR_line_MHz": 6.29}}}, "ground_state": {"method": "r²SCAN", "program": "our DFT code", "energy_above_hull_meV_per_atom": 44, "magnetic_order": "none"}, "notes_on_the_results": {"notes": ["By Löwdin's projections, Ga's p orbital along the axis of Vzz holds 0.72 electrons, and the two across it 0.74 each on average. These counts move charge from anions to cations, so they compare only between sites with like neighbours, and to about 0.03 electron. In our tests an imbalance of under 0.2 electron followed the gradient poorly.", "The gradient at Pd1 and Pd2 is what is left of large parts that cancel. In our repeats of gradients over 0.3 × 10²¹ V/m² that passed our other checks, our DFT code's and VASP's sizes differed by over a quarter at 3 of 36 sites of Pd and 12 of 55 of Pt.", "At Sr1, Sr2, Pd1 and Pd2, a coarser mesh of k-points may change the gradient by up to a quarter, or by 0.04 × 10²¹ V/m² where it is small.", "Where the asymmetry is near 1, Vzz's sign and axis say little.", "The remaining notes are on the crystal's structure and ground state.", "The crystal lies 44 meV per atom above another structure of this formula, one from Alexandria in space group Pnma."]}, "run_times": {"this_property": ["Our DFT code, r²SCAN single point with electric field gradients, 2 runs (16 atoms): 20 s (288 k-points) and 40 s (480 k-points) on 16 vCPUs (Intel Xeon).", "Our DFT code, r²SCAN single point (16 atoms, 288 k-points): 35 s on 16 vCPUs (Intel Xeon).", "Together these used 25 vCPU-minutes."]}}